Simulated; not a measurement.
{"material": "amorphous Si₆₀N₂₁B₁₁H₈ at 2.279 g/cm³", "family": "covalent amorphous films", "design": {"base": "Si", "second": "N", "second_percent": 21, "third": "H", "third_percent": 8, "fourth": "B", "fourth_percent": 11, "packing": 91}, "nominal_atomic_percent": {"B": 11.0, "H": 8.0, "N": 21.0, "Si": 60.0}, "method": "One cell of this glass, which learned potentials quenched from the melt and DFT then relaxed. One cell's values scatter about the glass's. Springs hindered gas molecules from forming while it was hot, and where there is Si they also hinder any O from bonding to C or H. The density is an input. So fast a quench leaves far more dangling bonds than a real film has, and the composition may really crystallise or unmix. VASP then calculated the cells in r²SCAN+rVV10 at one k-point, without spin. A cell counts as relaxed if no force is over 0.15 eV/Å. A learned potential proposes how the ions follow a strain or a field, and directions in which it slides are pinned. That can leave one cell's modulus a fifth too high. The moduli are Voigt's averages, an upper bound. Neighbours are counted within 0.4 Å of the sum of their covalent radii but not across four-membered rings, and their means are over the atoms other than hydrogen. The mean bond length averages each kind of bond's median, and leaves out bonds to hydrogen. The formation energy is from the elements' crystals and molecules, whose runs had their own cutoff and k-meshes, with no correction. The electrons' responses are plain r²SCAN's. The spectrum is of independent electrons on a finer mesh, with the empty bands raised by HSE06's shift. The index is at 633 nm, from ε∞ in a finite field, with that spectrum's dispersion. A defect's absorption can pull a cell's index below √ε∞.", "check_against_measurements": {"summary": "Against measurements on deposited films, at their measured densities, this method's mean error, and its root-mean-square error in a change, were: Young's modulus 15% high and 31% (9 cases, and 4 with no value); index 31% high and 76% (10 cases, and 7 with no value); dielectric constant κ 4% low and 23% (13 cases, and 1 with no value). Over amorphous materials of all sorts, they were 1% high and 2% for 50 bond lengths, and 1% high and 13% for 53 coordination numbers. The index did no better than predicting no change. No formation energy or thermal conductivity was compared.", "properties": {"Young's modulus": {"bar": "missed, with an error in a change of 31%, against a bar of 22% and 143% for predicting no change", "least_change_taken_as_resolved": "37%"}, "dielectric constant κ": {"bar": "missed, with an error in a change of 23%, against a bar of 15% and 40% for predicting no change", "least_change_taken_as_resolved": "27%"}, "mean bond length": {"bar": "missed, with an error in a change of 2.7% among films, against a bar of 2% and 22% for predicting no change", "least_change_taken_as_resolved": "4%"}, "mean coordination number": {"bar": "missed, with an error in a change of 13% (15% among films), against a bar of 10% and 69% for predicting no change", "least_change_taken_as_resolved": "17%"}}, "failed": {"refractive index": "an error in a change of 76%, against a bar of 3.5% and 18% for predicting no change"}}, "caution": "Some of these results are doubtful; see the notes after them.", "atoms_in_the_cell": {"B": 12, "H": 8, "N": 22, "Si": 63}, "density_g_per_cm3": 2.279, "youngs_modulus_gpa": 129.174, "mean_coordination": 3.68, "mean_bond_length_angstrom": 2.067, "formation_energy_ev_per_atom": -0.166, "pressure_gpa": -0.957, "bulk_modulus_gpa": 87.446, "shear_modulus_gpa": 51.513, "hse06_gap_between_levels_at_gamma_ev": 0.253, "failures": ["It gave no response to a field. Its gap in r²SCAN is under 0.25 eV, which is too narrow for a finite field."], "structure_from_the_learned_potential": {"cubic_cell_side_angstrom": 11.73, "positions_angstrom": {"B": [[7.889, 1.096, 3.42], [7.51, 4.968, 1.902], [6.567, 10.747, 5.745], [7.233, 6.628, 6.814], [9.83, 8.501, 5.657], [10.065, 8.481, 7.275], [7.211, 2.314, 8.733], [7.423, 5.826, 4.37], [5.701, 1.671, 2.005], [7.736, 6.382, 11.582], [1.024, 10.046, 4.494], [4.491, 11.448, 2.714]], "H": [[5.958, 11.461, 8.509], [4.261, 1.481, 5.521], [8.89, 7.976, 5.185], [5.062, 5.275, 6.681], [5.725, 10.254, 6.439], [10.564, 11.163, 1.637], [4.499, 7.426, 10.588], [5.325, 2.698, 1.48]], "N": [[7.381, 2.937, 5.458], [9.627, 3.973, 6.912], [6.961, 1.991, 2.9], [7.002, 9.914, 4.624], [5.249, 5.03, 9.289], [7.772, 6.26, 1.311], [7.35, 3.719, 8.201], [6.963, 0.313, 6.178], [7.513, 5.592, 5.821], [7.389, 4.768, 3.342], [6.475, 7.823, 6.5], [9.692, 1.362, 6.222], [4.662, 1.092, 2.944], [7.967, 9.079, 1.989], [7.361, 7.185, 3.902], [7.655, 5.172, 10.81], [7.682, 6.395, 8.218], [10.877, 0.945, 3.629], [5.595, 10.543, 2.389], [4.898, 3.582, 3.927], [3.275, 10.748, 2.466], [8.302, 11.636, 2.624]], "Si": [[4.51, 10.396, 11.278], [11.173, 7.016, 6.18], [1.935, 2.814, 3.549], [8.145, 1.361, 5.408], [3.376, 4.37, 0.275], [4.029, 2.065, 4.176], [3.674, 4.248, 2.788], [6.39, 8.271, 4.83], [4.504, 3.549, 9.979], [2.691, 6.205, 3.584], [0.822, 6.148, 2.083], [10.101, 2.419, 7.602], [10.888, 4.812, 6.131], [1.71, 6.809, 5.685], [5.979, 0.498, 0.253], [10.912, 9.293, 4.178], [2.282, 7.766, 1.17], [7.578, 3.754, 0.197], [4.513, 5.873, 7.942], [4.266, 9.429, 1.819], [11.318, 9.931, 7.926], [7.731, 8.22, 10.621], [0.563, 1.2, 2.574], [0.396, 2.781, 8.841], [8.741, 9.596, 0.419], [10.674, 7.554, 2.521], [1.575, 10.804, 2.708], [4.228, 8.027, 3.753], [9.029, 1.46, 9.435], [1.455, 6.825, 9.504], [2.186, 10.739, 10.609], [0.741, 11.186, 6.182], [0.588, 0.862, 10.327], [2.094, 3.358, 7.354], [11.182, 1.231, 5.334], [8.273, 7.47, 2.47], [2.691, 11.702, 7.553], [7.928, 4.085, 6.605], [7.02, 5.093, 9.18], [5.212, 8.116, 7.738], [1.006, 4.279, 0.536], [10.782, 6.875, 10.2], [3.902, 1.976, 8.022], [2.535, 8.929, 5.143], [10.802, 8.445, 0.332], [10.076, 11.235, 3.047], [9.382, 2.158, 11.693], [3.402, 9.518, 7.224], [10.437, 11.294, 9.654], [1.046, 9.663, 0.675], [8.281, 0.14, 0.701], [6.624, 3.338, 3.94], [5.548, 8.71, 10.001], [8.974, 7.558, 8.714], [0.725, 3.235, 5.466], [0.088, 4.811, 10.214], [6.212, 0.954, 7.684], [11.698, 2.121, 0.525], [6.307, 2.271, 10.572], [3.158, 6.58, 11.174], [7.164, 10.265, 2.936], [1.676, 9.24, 8.849], [2.271, 5.669, 7.636]]}}, "structure_relaxed_by_dft": {"cubic_cell_side_angstrom": 11.73, "positions_angstrom": {"B": [[7.893, 1.067, 3.419], [7.536, 4.936, 1.887], [6.531, 10.716, 5.723], [7.251, 6.623, 6.803], [9.778, 8.531, 5.668], [10.04, 8.517, 7.292], [7.149, 2.311, 8.714], [7.42, 5.806, 4.358], [5.722, 1.653, 1.992], [7.754, 6.358, 11.567], [1.025, 10.077, 4.518], [4.515, 11.405, 2.691]], "H": [[5.866, 11.441, 8.491], [4.283, 1.398, 5.518], [8.884, 7.908, 5.208], [5.02, 5.25, 6.691], [5.669, 10.219, 6.396], [10.596, 11.115, 1.67], [4.521, 7.457, 10.576], [5.316, 2.683, 1.476]], "N": [[7.349, 2.907, 5.449], [9.575, 3.948, 6.895], [6.99, 1.978, 2.881], [6.981, 9.891, 4.603], [5.252, 5.051, 9.316], [7.818, 6.237, 1.299], [7.3, 3.709, 8.18], [6.92, 0.284, 6.18], [7.486, 5.578, 5.813], [7.404, 4.747, 3.327], [6.479, 7.819, 6.503], [9.659, 1.344, 6.233], [4.698, 1.039, 2.945], [7.997, 9.05, 1.983], [7.354, 7.164, 3.887], [7.688, 5.141, 10.796], [7.696, 6.387, 8.208], [10.866, 0.952, 3.646], [5.592, 10.462, 2.333], [4.902, 3.529, 3.918], [3.278, 10.726, 2.465], [8.311, 11.605, 2.622]], "Si": [[4.509, 10.412, 11.271], [11.137, 7.019, 6.189], [1.943, 2.805, 3.59], [8.108, 1.331, 5.411], [3.371, 4.39, 0.3], [4.039, 2.003, 4.18], [3.685, 4.218, 2.81], [6.363, 8.246, 4.821], [4.5, 3.58, 10.028], [2.737, 6.128, 3.706], [0.954, 6.269, 2.114], [10.046, 2.411, 7.619], [10.831, 4.838, 6.158], [1.69, 6.787, 5.734], [5.989, 0.477, 0.247], [10.913, 9.289, 4.201], [2.303, 7.904, 1.016], [7.607, 3.728, 0.197], [4.504, 5.868, 7.96], [4.209, 9.384, 1.801], [11.372, 9.908, 7.884], [7.713, 8.213, 10.612], [0.566, 1.215, 2.597], [0.346, 2.823, 8.809], [8.728, 9.567, 0.417], [10.718, 7.578, 2.531], [1.586, 10.827, 2.715], [4.194, 8.006, 3.799], [8.96, 1.433, 9.463], [1.478, 6.888, 9.519], [2.22, 10.795, 10.546], [0.763, 11.254, 6.176], [0.656, 0.946, 10.346], [2.086, 3.384, 7.367], [11.164, 1.262, 5.351], [8.32, 7.438, 2.474], [2.705, 11.709, 7.626], [7.879, 4.065, 6.589], [7.028, 5.08, 9.178], [5.203, 8.089, 7.727], [1.018, 4.372, 0.543], [10.77, 6.892, 10.201], [3.899, 2.015, 8.037], [2.507, 8.899, 5.171], [10.825, 8.484, 0.332], [10.083, 11.217, 3.072], [9.389, 2.132, 11.709], [3.416, 9.512, 7.217], [10.592, 11.488, 9.419], [1.022, 9.781, 0.62], [8.275, 0.129, 0.703], [6.63, 3.317, 3.92], [5.546, 8.758, 9.971], [8.977, 7.558, 8.722], [0.707, 3.278, 5.486], [0.024, 4.812, 10.214], [6.182, 0.926, 7.681], [11.71, 2.174, 0.551], [6.299, 2.27, 10.575], [3.186, 6.592, 11.142], [7.163, 10.227, 2.915], [1.7, 9.215, 8.844], [2.265, 5.687, 7.688]]}}, "notes_on_the_results": {"known_limit": "A later test found that the cells of amorphous Si₆₀N₂₁B₁₁H₈ at 2.279 g/cm³ (a packing of 91) have partly unmixed. On average, Si is 86% of the atoms in a cell's richer half and 41% in the other, where a random mix would give about 68% and 52%. The means over the cells may therefore depend on their size, and needn't be a uniform film's. "}, "run_times": ["melt and quenches on learned NEPs in LAMMPS, and an anneal on PET-MAD-S 1.6, 6 runs (105 to 109 atoms): 5,596 to 5,968 s each on 4 vCPUs (AMD EPYC).", "r²SCAN+rVV10 relaxation in VASP, 6 runs (105 to 109 atoms): 593 to 974 s each on 16 vCPUs (AMD EPYC, Intel Xeon).", "r²SCAN response to a field in VASP, with no result, 3 runs: 46 to 98 s each on 16 vCPUs (AMD EPYC, Intel Xeon).", "r²SCAN+rVV10 elastic constants in VASP, 6 runs (105 to 109 atoms): 882 to 1,234 s each on 16 vCPUs (AMD EPYC, Intel Xeon).", "HSE06 levels in VASP, 4 runs (105 atoms): 97 to 126 s each on 16 vCPUs (AMD EPYC, Intel Xeon).", "r²SCAN optical spectrum in VASP, 4 runs (105 atoms): 364 to 528 s each on 16 vCPUs (AMD EPYC, Intel Xeon).", "r²SCAN response to a field in VASP (105 atoms): 2,086 s on 16 vCPUs (AMD EPYC).", "r²SCAN+rVV10 force constants in VASP (105 atoms): 891 s on 16 vCPUs (AMD EPYC)."]}